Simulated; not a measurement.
{"formula": "ZnGa2Al4", "space_group": "R-3m", "property": "electric field gradients and quadrupole couplings", "method": {"name": "r²SCAN", "program": "dft", "known_error": "In our tests on 74 crystals, 83 quadrupole couplings of various elements lay typically 10% from the measured ones, and within 25% four times in five, though small ones can be far off."}, "notes": ["The gradients are for atoms at rest. Vzz is the tensor's principal value of largest size. A coupling is the size of eQVzz/h, for the isotope's tabulated quadrupole moment Q (Stone, IAEA, INDC(NDS)-0833, 2021). A site's number counts its element's sites in the structure's order."], "caution": "Some of these results are doubtful; see the notes after them.", "values": {"sites": {"Zn": {"Vzz_1e21_V_per_m2": -2.38, "asymmetry": 0.0, "isotope": "67Zn", "quadrupole_coupling_size_MHz": 7.02, "highest_NQR_line_MHz": 2.11}, "Ga": {"Vzz_1e21_V_per_m2": -3.27, "asymmetry": 0.0, "isotope": "69Ga", "quadrupole_coupling_size_MHz": 13.5, "highest_NQR_line_MHz": 6.77}, "Al1": {"Vzz_1e21_V_per_m2": 0.46, "asymmetry": 0.0, "Vzz_axis": "along c", "isotope": "27Al", "quadrupole_coupling_size_MHz": 1.64, "highest_NQR_line_MHz": 0.493}, "Al2": {"Vzz_1e21_V_per_m2": 0.32, "asymmetry": 0.0, "Vzz_axis": "along c", "isotope": "27Al", "quadrupole_coupling_size_MHz": 1.12, "highest_NQR_line_MHz": 0.336}}}, "structure": {"cell": {"a": 2.86, "c": 47.523}, "sites": [["Zn", "3a", 0, 0, 0], ["Ga", "6c", 0, 0, 0.4275], ["Al", "6c", 0, 0, 0.1427], ["Al", "6c", 0, 0, 0.2872]], "relaxed_in": "r²SCAN", "starting_structure": "a calculated one from the Alexandria database"}, "ground_state": {"method": "r²SCAN", "program": "dft", "energy_above_hull_meV_per_atom": 65, "magnetic_order": "none"}, "notes_on_the_results": {"notes": ["At Al1, a coarser mesh of k-points changes the gradient by 8%.", "By Löwdin's projections, Al1's p orbital along the axis of Vzz holds 0.64 electrons, and the two across it 0.67 each on average; Al2's p orbital along the axis of Vzz holds 0.85 electrons, and the two across it 0.72 each on average. These counts move charge from anions to cations, so they compare only between sites with like neighbours, and to about 0.03 electron. In our tests an imbalance of under 0.2 electron followed the gradient poorly.", "At Zn and Ga, a coarser mesh of k-points may change the gradient by up to a quarter, or by 0.04 × 10²¹ V/m² where it is small."]}, "run_times": {"this_property": ["r²SCAN single point with electric field gradients (7 atoms, 4,096 k-points): 8 s on 16 vCPUs (AMD EPYC).", "r²SCAN single point with electric field gradients (7 atoms, 1,936 k-points): 12 s on 4 vCPUs (AMD EPYC).", "r²SCAN single point (7 atoms, 968 k-points): 14 s on 4 vCPUs (AMD EPYC).", "Together these used 3.9 vCPU-minutes."]}}